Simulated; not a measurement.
{"formula": "Fe6O7F5", "space_group": "Pm", "property": "band gap and magnetic moments under pressure", "method": {"name": "r²SCAN+U (U = 2.5 eV on Fe), from cells of slightly less and more volume with the shape and atoms relaxed, at 0 K", "program": "dft", "known_error": "In our tests of r²SCAN on nine mostly stiff crystals without moments, the gap's dE/d ln V was on average 1.0 eV from the measured one and its dE/dP 7 meV per GPa, though a soft crystal's error per GPa can be many times that, and those tests say nothing of a magnet's slopes."}, "notes": ["The remaining notes are on the crystal's structure and ground state.", "In our tests on oxides, the gap in r²SCAN with a U missed measured ones by 0.5 eV on average, and was about as often too wide as too narrow.", "r²SCAN+U can choose the wrong magnetic order, or give one to a crystal that really has none."], "caution": "Some of these results are doubtful; see the notes after them.", "structure": {"cell": {"a": 4.672, "b": 8.958, "c": 4.697, "beta": 93.95}, "sites": [["Fe", "1a", 0, 0, 0], ["Fe", "1b", 0.4524, 0.5, 0.4863], ["Fe", "2c", 0.4066, 0.1756, 0.5153], ["Fe", "2c", 0.9506, 0.3274, 0.9815], ["O", "1a", 0.264, 0, 0.3142], ["O", "2c", 0.1433, 0.1693, 0.8032], ["O", "2c", 0.2484, 0.3457, 0.2975], ["O", "2c", 0.6404, 0.344, 0.6819], ["F", "1a", 0.6493, 0, 0.711], ["F", "1b", 0.1421, 0.5, 0.7965], ["F", "1b", 0.7514, 0.5, 0.1777], ["F", "2c", 0.7545, 0.1663, 0.1916]], "relaxed_in": "r²SCAN+U (U = 2.5 eV on Fe)", "starting_structure": "a calculated one from the Materials Project"}, "values": {"gap_slope_with_pressure_meV_per_GPa": null, "gap_slope_with_log_volume_eV": null, "least_direct_gap_slope_with_log_volume_eV": 1.49, "log_moment_slope_with_log_volume": 0.15, "hydrostatic_bulk_modulus_GPa": 125}, "ground_state": {"method": "r²SCAN+U", "program": "dft", "energy_above_hull_meV_per_atom": 47, "band_gap_eV": 0.75, "magnetic_order": "ferrimagnetic", "kind_of_order_is_decided_in_this_method": false}, "notes_on_the_results": {"notes": ["With 2% less and more volume (steps of 0.02 in ln V), and the shape and atoms relaxed, in the same magnetic order, the pressure changes by +2.83 and −2.17 GPa, which is a bulk modulus of 125 GPa. Each 1% of volume changes a by 0.50%, b by 0.07% and c by 0.46%, and the angles too.", "The r²SCAN+U gap changes by −31 meV when squeezed and by +40 meV when stretched. Those make no single slope. The squeezed side alone gives a dE/d ln V of 1.55 eV and the stretched side 2.01, and neither counts as a result.", "The least direct gap changes by −28 meV when squeezed and by +31 meV when stretched, so its dE/d ln V is 1.49 eV and its dE/dP is −11.9 meV per GPa.", "The integral of the spin density's size, which is 1.47 μB per atom, changes by −0.31% when squeezed and by +0.28% when stretched, so d ln m/d ln V is 0.15. The net moment doesn't change.", "The remaining notes are on the crystal's structure and ground state.", "The magnetic order is undecided, since the lowest states are too close to rank with confidence.", "The gap depends on the order: in r²SCAN+U and on the same k-points, another state, with opposed spins and no net moment, has a gap that is 0.31 eV wider."]}, "run_times": {"this_property": ["r²SCAN+U relaxation in a fixed cell, 9 runs (18 atoms, 192 k-points, spin-polarised): from 86 s (5 steps) to 2.7 min (6 steps) on 16 vCPUs (Intel Xeon), summing to 18 min.", "r²SCAN+U single point with band energies, 3 runs (18 atoms, 192 k-points, spin-polarised): from 53 s (bands at 69 k-points) to 60 s (bands at 79 k-points) on 16 vCPUs (Intel Xeon), summing to 2.8 min.", "Together these used 5.5 vCPU-hours."]}}